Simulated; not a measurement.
{"formula": "Ba10Sb4O3", "space_group": "I4/mmm", "property": "optical response and colour of a metal", "method": {"name": "r²SCAN+rVV10", "program": "dft", "known_error": "In our tests on 21 metals, its reflectance near 633 nm missed the measured one by 4 percentage points in the median, but by 19 to 28 in copper, TiN and AuAl₂, and in an earlier test by 38 in VN."}, "notes": ["The spectrum is that of independent particles, without local fields or spin–orbit coupling. The free electrons' damping isn't calculated, but taken as 0.1 eV. The transitions between bands are smeared by 0.1 eV, and their lifetimes, which would smooth peaks and dips, are left out.", "A reflectance is a flat surface's at normal incidence, and the colour is that of its mirror reflection in daylight. They and ε are means over polarisations. The film is free-standing and has that mean ε, and the sunlight is AM1.5G. The sphere is far smaller than the wavelength, and a value for a range is a mean over photon energy.", "The lowest plasmon is taken as the first energy at which ε₁ rises through zero with an ε₂ under 2, or under 5 if that zero is sharp. The strongest peak of energy loss can lie far higher."], "structure": {"cell": {"a": 5.332, "c": 39.466}, "sites": [["Ba", "4c", 0, 0.5, 0], ["Ba", "4e", 0, 0, 0.0683], ["Ba", "4e", 0, 0, 0.2136], ["Ba", "8g", 0, 0.5, 0.1374], ["Sb", "4e", 0, 0, 0.302], ["Sb", "4e", 0, 0, 0.4321], ["O", "2a", 0, 0, 0], ["O", "4e", 0, 0, 0.1379]], "relaxed_in": "r²SCAN+rVV10", "starting_structure": "a calculated one from the Alexandria database"}, "values": {"unscreened_plasma_energy_of_free_electrons_eV": 2.11, "least_unscreened_plasma_energy_over_polarisations_eV": 1.04, "polarisation_of_plasmon_and_onset": "across c", "lowest_plasmon_eV": 1.2, "interband_onset_eV": null, "width_of_clear_window_above_plasmon_eV": 0.0, "reflectance_percent": {"450 nm": 32, "550 nm": 29, "633 nm": 24, "650 nm": 23}, "permittivity_at_633_nm": {"ε1": 8.0, "ε2": 2.3}, "interband_ε2": {"0.5 eV": 23, "0.75 eV": 9.5, "1 eV": 2.9, "1.25 eV": 0.89, "1.5 eV": 0.65, "2 eV": 2.6, "3 eV": 7.7, "5 eV": 5.8}, "colour_CIELAB": {"L*": 60, "a*": -4, "b*": -5, "C*": 6}, "sunlight_absorbed_by_an_opaque_piece_percent": 68, "daylight_through_a_10_nm_film_percent": 57, "width_of_hyperbolic_range_eV": 0.0, "absorption_of_a_small_sphere_in_water_um2_per_um3": {"400 to 700 nm": 9.8, "700 to 1350 nm": 12}, "mean_interband_ε2_from_800_to_2500_nm": 5.9}, "ground_state": {"method": "r²SCAN+rVV10", "program": "dft", "energy_above_hull_meV_per_atom": 21, "magnetic_order": "none"}, "notes_on_the_results": {"notes": ["The free electrons' plasma energy is 2.11 eV (2.5 across c and 1.0 along c). The plasmon is given for light polarised across c, where the crystal conducts best. With the transitions between bands, the lowest plasmon lies at 1.20 eV, where that polarisation's ε₁ rises through zero and ε₂, with the free electrons' part, is 1.5. By axis, the lowest plasmons are: 1.20 eV across c and 1.22 eV along c.", "Up to 8 eV, the mean ε₂ of the transitions between bands has a local peak of 8.3 at 2.9 eV. For light polarised across c, the ε₂ of the transitions between bands is already over 1 at 0.3 eV, the lowest energy that is looked at, so no onset is given. But it falls under 1 higher up. Counting only energies below 5 eV, it stays there longest from 1.24 eV, and that stretch ends at 1.67 eV. It is over 1 at the plasmon, so no clear window, in which it would stay under 1, opens there.", "Between 0.5 and 5 eV, a small sphere of it in water absorbs with its most prominent peak at 1.05 eV, where its cross-section for each volume is 40 μm² per μm³ and ε is −2.8 + 2.3i for the polarisation that absorbs most. By 5 eV that cross-section has risen further, to 63. The sphere's plasmon needs ε₁ near −3.5 and a small ε₂.", "From 7.41 eV to 8 eV, the highest that is looked at, ε₁ is negative for one polarisation and positive for another, and that is the widest of several such stretches. But to count as hyperbolic it has to be larger in size than ε₂ in both, and no such range is 0.05 eV wide. Within that stretch it comes nearest at 7.84 eV, where ε is 0.21 + 2.1i across c and −0.31 + 2.3i along c."]}, "run_times": {"this_property": ["r²SCAN+rVV10 single point with independent-particle optics (17 atoms, 128 k-points, 64-point k-mesh for the optics, 296 bands, k·p interpolation between the k-points): 36 s on 16 vCPUs (AMD EPYC)."]}}